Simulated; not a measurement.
{"formula": "V4CoGaC2", "space_group": "P-6m2", "property": "orbital make-up of the electronic states", "method": {"name": "r²SCAN, with Löwdin's projections of the states", "program": "our DFT code", "known_error": "In our tests on 61 crystals, our DFT code and VASP agreed within 0.05 eV on a centre and 1 point on a share nine times in ten, but another choice of orbitals often changes a share by 10 to 60% of itself, and typically moves a centre by 0.1 eV, or by 0.3 for an early metal's d and 0.7 for a metal's p."}, "notes": ["Our DFT code projects the states on free atoms' orbitals, made orthogonal by Löwdin's method, and our own script averages over energy, so counts and shares are approximate.", "A shell's centre is the mean energy of the middle 80% of its filled states, over all its element's atoms, and its marks are the means around their 10% and 90% points. Its count includes its share of the bonds, so a formally empty shell has one too.", "Energies are from the Fermi level, and states are counted down to −12 eV, or −17 for V 3d, Ga 4s, Ga 4p and C 2p. A shell may have gaps between its marks, so its centre is a mean and needn't be a level. Weight in a distant band can pull a mark far out, and the centre too.", "Densities of states are of both spins, and are converged to about 5%, except beside narrow peaks and in dips. Those at the Fermi level are averaged over about 0.1 eV, so beside a steep edge they take in its tail.", "The rest of the states lies in shells that aren't named, such as most elements' outer s, or in no orbital, as between the atoms. Most metals' empty p shells aren't projected on, so their neighbours' counts and shares take in part of that weight.", "The remaining notes are on the crystal's structure and ground state.", "r²SCAN puts the magnetic metals Cr, Fe and Co too low in energy beside many of their compounds, so one that has been made can seem unstable, most of all where that element is among its competing phases.", "A non-collinear magnetic order, of which none was calculated, may be lower.", "r²SCAN can give a metal moments that are too large, or that the real one lacks, and can choose the wrong order."], "caution": "The crystal's structure or ground state is in some doubt; see the notes after the results.", "values": {"filled_shells": {"V 3d": {"electrons_per_atom": 3.9, "centre_eV": -2.65, "lower_mark_eV": -6.4, "upper_mark_eV": -0.5}, "Co 3d": {"electrons_per_atom": 7.7, "centre_eV": -2.3, "lower_mark_eV": -3.7, "upper_mark_eV": -0.8}, "Ga 4s": {"electrons_per_atom": 1.1, "centre_eV": -6.65, "lower_mark_eV": -9.9, "upper_mark_eV": -3.0}, "Ga 4p": {"electrons_per_atom": 2.3, "centre_eV": -3.63, "lower_mark_eV": null, "upper_mark_eV": -1.5}, "C 2p": {"electrons_per_atom": 3.3, "centre_eV": -4.66, "lower_mark_eV": -6.2, "upper_mark_eV": -3.1}}, "states_at_the_fermi_level_per_eV_per_atom": 0.44, "mean_states_per_eV_per_atom_in_ranges_from_the_fermi_level": {"−1.5 to 0 eV": 0.67, "−0.3 to 0 eV": 0.51, "0 to 0.3 eV": 0.51, "0 to 1.5 eV": 0.85}, "shares_at_the_fermi_level_percent": {"V 3d": 82, "Co 3d": 10, "C 2p": 2, "Ga 4p": 2, "the rest": 5}, "states_at_the_fermi_level_per_eV_per_atom_of_its_element": {"V 3d": 0.72, "Co 3d": 0.35, "Ga 4s": 0.002, "Ga 4p": 0.056, "C 2p": 0.028}}, "structure": {"cell": {"a": 2.875, "c": 12.616}, "sites": [["V", "2g", 0, 0, 0.3329], ["V", "2h", "1/3", "2/3", 0.1536], ["Co", "1a", 0, 0, 0], ["Ga", "1d", "1/3", "2/3", 0.5], ["C", "2i", "2/3", "1/3", 0.2436]], "relaxed_in": "r²SCAN", "starting_structure": "a calculated one from the Open Quantum Materials Database"}, "ground_state": {"method": "r²SCAN", "program": "our DFT code", "energy_above_hull_meV_per_atom": 84, "magnetic_order": "antiferromagnetic"}, "notes_on_the_results": {"notes": ["Part of Ga 4p lies far down, among the s bands, which pull its lower mark down to −8.4 eV, so that isn't given as a value.", "Within 1.5 eV of the Fermi level the density of states, per eV and atom and averaged over about 0.1 eV, is highest (1.30) at +1.25 eV. Within 1.5 eV of the Fermi level it is lowest (0.43) at −0.05 eV.", "The remaining notes are on the crystal's structure and ground state.", "In its magnetic order, a distortion shifts atoms by up to 0.06 Å, which is averaged out in the structure that is given."]}, "run_times": {"this_property": ["Our DFT code, r²SCAN single point with density of states (32 atoms, 144 k-points, 966-point k-mesh for the density of states, spin-polarised): 16 min on 16 vCPUs (AMD EPYC)."]}}